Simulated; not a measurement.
{"step": "CH3N(CH2)CH3* → CH3N(CH)CH3* + H*", "face": "W(110)", "about": "Part of a network of reactions for the thermal atomic layer deposition of W on itself. The slab was cut from the crystal at rev-vdW-DF2's lattice (a = 3.172 Å), and is 6.7 Å thick, with its lowest 50% of atoms held. In rev-vdW-DF2's tests of this slab with Cl, CO and an adatom, a finer k-mesh than the energies' moved an energy of adsorption by up to 0.04 eV (2.1%), a wider cell (where the site was the same) by 0.010 eV (0.5%), and more held layers by 0.02 eV (0.8%), where the percentages are of those energies' mean size.", "method": "Plane-wave PAW DFT in our DFT code. rev-vdW-DF2 made the structures and vibrations, from starts that learned potentials proposed, and r²SCAN+rVV10, optB88-vdW and RPBE are single points on those structures. optB88-vdW is close kin to rev-vdW-DF2, so their agreement shows little, and RPBE has no dispersion, so it binds large fragments too weakly. A star marks what is adsorbed. Each fragment is alone in its cell on a clean face, where a film that grows is crowded and rough. Energies are electronic, with no zero-point energy unless they say so. The slab is W64, with its lowest 32 atoms held, in a cell of 1.14 nm² by 25 Å, with a dipole correction. Its k-mesh is 3×3 for structures and 3×3 for energies, which are extrapolated from a Gaussian smearing of 0.2 eV. Each energy had a search for lower electronic states. rev-vdW-DF2's also tested for a magnet, and the other methods have spin only where it found one. Wavenumbers are with the slab held still, so by the reduced mass the stretch of a bond to one of its atoms is too low, by up to about half where that atom is much the lighter. Reactants and products are each at their lowest found, and apart, from runs that aren't among those timed here. Atoms count as bonded within 1.22 times the sum of their covalent radii plus 0.1 Å, and hollows of different stacking aren't told apart.", "search": "The learned potential PET-MAD began 18 scans and 40 guesses with the bonds half made, and refined the lowest, which it also tried at 24 other places. Another learned potential climbed from 32 copies of the lowest tops. DFT tried 4 of the lowest paths, and a lower one may exist. Moves between sites and conformers are taken to be faster than the step. One calculator jumped between all these structures, which is the likely cause of any warning on its trajectory's energy.", "known_errors": ["Against 15 barriers of small molecules on Ru, Rh, Ir and NiAl, derived from measurements (three are those of functionals that match molecular beams, one of them RPBE), the mean absolute error was 0.41 eV (46% of the mean size) in rev-vdW-DF2, 0.50 (55%) in r²SCAN+rVV10, 0.35 (39%) in optB88-vdW and 0.16 (18%) in RPBE. On average rev-vdW-DF2 put the 7 from the gas 0.56 eV (77%) too low, the 5 splittings on the surface 0.29 eV (31%) too low and the 3 recombinations 0.28 eV (22%) too high. In rev-vdW-DF2, 29 differences between them of over 0.2 eV (0.87 on average) were 58% off, and 86% had the right sign. So rev-vdW-DF2 missed our pass mark (0.2 eV and 25%, with differences under 50% off and 85% right in sign). RPBE met it. Trends between faces are barely tested. No measured case had a halogen, a precursor or a large ligand, or was on Mo or a silicide.", "A random 162 steps were searched again on PET-MAD alone, about three times as hard and from another seed. In rev-vdW-DF2 its top was over 0.1 eV lower (about 14% of a typical barrier) in 24, and that much higher in 11. Only 10 of the lower ones were converged saddles that lead to the products, and those were at most 0.5 eV lower.", "As a test of the program alone, VASP made r²SCAN+rVV10 single points on the same structures for 1099 steps of smaller fragments without spin. Its barriers differed from our DFT code's by a mean 0.004 eV (0.6% of their mean size), and by at most 0.03."], "outcome": "The top is a saddle that was converged on DFT's forces, with a negative curvature along its mode. DFT relaxations from its two sides gave the structures before and after it. Those could stop at 0.05 eV/Å, so either may be a shelf and no true minimum.", "top_above_the_reactants_eV": {"rev-vdW-DF2": 0.51, "r²SCAN+rVV10": 0.52, "optB88-vdW": 0.59, "RPBE": 0.56, "range": "0.08 eV, 15% of their mean size (0.08 eV without RPBE)"}, "reaction_energy_eV": {"rev-vdW-DF2": -0.5, "r²SCAN+rVV10": -0.6, "optB88-vdW": -0.43, "RPBE": -0.47, "range": "0.17 eV, 34% of their mean size (0.17 eV without RPBE)", "signs": "agree"}, "rates": {"about": "By transition-state theory, at kT/h over the highest in free energy of the top and the two sides, with no tunnelling, diffusion or count of equivalent paths. Where two fragments meet, a constant is per site, and is to be multiplied by both coverages. The adsorbate's atoms vibrate harmonically on a rigid slab, with imaginary modes and those under 50 cm⁻¹ raised to that, which understates the entropy of what is loosely bound.", "°C": [200, 300, 400], "forward": {"rev-vdW-DF2_zero_point_change_to_the_top_eV": -0.16, "rev-vdW-DF2_prefactor_over_the_top_at_300_°C_per_s": "8.1e+12", "log10_rate_constant_per_s": {"rev-vdW-DF2": [9.1, 9.8, 10.3], "r²SCAN+rVV10": [9.0, 9.7, 10.2], "optB88-vdW": [8.3, 9.2, 9.8], "RPBE": [8.6, 9.4, 10.0], "range": [0.8, 0.6, 0.5], "range_without_RPBE": [0.8, 0.6, 0.5]}}, "backward": {"rev-vdW-DF2_zero_point_change_to_the_top_eV": -0.03, "rev-vdW-DF2_prefactor_over_the_top_at_300_°C_per_s": "1.4e+13", "log10_rate_constant_per_s": {"rev-vdW-DF2": [2.6, 4.5, 5.8], "r²SCAN+rVV10": [1.4, 3.5, 4.9], "optB88-vdW": [2.5, 4.4, 5.8], "RPBE": [2.4, 4.3, 5.7], "range": [1.2, 1.0, 0.9], "range_without_RPBE": [1.2, 1.0, 0.9]}}}, "in_rev-vdW-DF2": {"apart": {"CH3N(CH2)CH3*": "C to 3 W; N to 1 W", "CH3N(CH)CH3*": "C to 3 W; H to 1 W; N to 1 W", "H*": "H to 3 W"}, "along_the_path": {"before": {"eV_against_the_top_on_the_structures_mesh": -0.52, "parting_C1–H3_Å": 1.12, "bonded": "C to 3 W; N to 1 W"}, "top": {"eV_against_the_top_on_the_structures_mesh": 0.0, "parting_C1–H3_Å": 1.62, "bonded": "C to 3 W; H to 1 W (×2); N to 1 W"}, "after": {"eV_against_the_top_on_the_structures_mesh": -0.94, "parting_C1–H3_Å": 2.75, "bonded": "C to 3 W; H to 1 W; H to 2 W; N to 1 W"}}, "at_the_top": {"bonds_to_the_slab_Å": {"C1–W(s)": [2.17, 2.27, 2.32], "H2–W(s)": [2.14], "H3–W(s)": [1.82], "N4–W(s)": [2.25]}, "own_bonds_Å": {"C1–H2": 1.15, "C1–N4": 1.47, "N4–C5": 1.48, "N4–C9": 1.48}, "bader_charge_e": -0.73, "bader_charges_e": {"C1": -0.33, "N4": -0.99, "C5": 0.29, "C9": 0.29}, "work_function_eV": {"clean": 5.02, "with_it": 4.06}, "d_band_centre_of_the_bonded_atoms_when_clean_eV": 0.0, "largest_move_of_a_slab_atom_Å": 0.11, "wavenumbers_cm-1": "974i 87 124 161 224 235 269 281 349 455 468 528 558 789 812 960 987 1070 1098 1134 1193 1222 1370 1395 1402 1418 1429 1438 1627 2453 2889 2907 2955 2977 3030 3032", "structure_Å": "C1 0.00 0.00 1.54; H2 -0.30 -0.98 2.06; H3 -1.37 0.82 1.85; N4 1.09 0.65 2.28; C5 0.72 1.83 3.10; H6 1.64 2.36 3.36; H7 0.19 1.51 4.01; H8 0.06 2.49 2.51; C9 1.89 -0.28 3.12; H10 2.83 0.21 3.38; H11 2.10 -1.20 2.55; H12 1.33 -0.54 4.03; W(s) -0.24 -1.68 0.03; W(s) -1.25 0.96 0.04; W(s) 1.58 0.90 0.10"}}, "run_times": ["a search for a fragment's poses with the learned potential PET-MAD (76 atoms): 257 s on 16 vCPUs (AMD EPYC).", "a search for a step's saddles with the learned potential PET-MAD (76 atoms): 873 s on 16 vCPUs (AMD EPYC).", "rev-vdW-DF2 search for a saddle and its ends in our DFT code, with the learned potential PET-MAD choosing the steps, 2 runs (76 atoms): 644 to 1,063 s each on 16 vCPUs (AMD EPYC).", "rev-vdW-DF2 relaxation of a slab in our DFT code (64 atoms): 78 s on 16 vCPUs (Intel Xeon).", "rev-vdW-DF2 single point on a slab in our DFT code, with a search for lower electronic states, 3 runs (64 to 76 atoms): 122 to 907 s each on 16 vCPUs (AMD EPYC, Intel Xeon).", "r²SCAN+rVV10 single point on a slab in our DFT code, with a search for lower electronic states, 2 runs (64 to 76 atoms): 151 to 182 s each on 16 vCPUs (AMD EPYC).", "optB88-vdW single point on a slab in our DFT code, with a search for lower electronic states, 2 runs (64 to 76 atoms): 45 to 79 s each on 16 vCPUs (AMD EPYC, Intel Xeon).", "RPBE single point on a slab in our DFT code, with a search for lower electronic states, 2 runs (64 to 76 atoms): 29 to 100 s each on 16 vCPUs (AMD EPYC, Intel Xeon).", "searches for saddles and their ends with a learned potential, and not DFT (76 atoms): 18 s on one shared H100.", "rev-vdW-DF2 force constants of an adsorbate by finite differences in our DFT code, 2 runs (76 atoms): 2,889 to 3,381 s each on 16 vCPUs (Intel Xeon)."]}